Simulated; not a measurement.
{"what": "Modifying a surface, as before an etch: added Br, on bare InP(110)", "coverage": "12 Br atoms in the cell, which is 8.2 per nm², or 2 for each (1×1) cell of the unreconstructed face", "series": "The coverage changes, through 2, 4, 6, 8, 12, 16, 18 and 24 in the cell.", "method": "Plane-wave PAW DFT in our DFT code, with a smooth cutoff centred on 570 eV, a Γ-centred 3×3 mesh, a dipole correction, and Gaussian smearing of 0.02 eV, extrapolated to zero. Slabs and gases were relaxed in r²SCAN+rVV10. RPBE, rev-vdW-DF2 and HSE06 are single points on the r²SCAN+rVV10 structures and lattice, and of those only rev-vdW-DF2 has dispersion. The cell keeps the untreated lattice, so a modified layer can be strained. Energies have no zero-point, thermal or spin–orbit terms, and none is a barrier. Each slab's energy had a search for lower electronic states, spin-polarised ones included (a lighter one in HSE06). Each gas is the lowest of a few shapes, in each functional's own lowest spin, which needn't be the measured ground state.", "starting_surface": "In₃₀P₃₀, over 147.0 Å². The slab was cut from the bulk crystal, with 5 atomic layers and a bare, relaxed back. The lowest 2 are held.", "search": "Basin hopping with short anneals, on the learned potentials PET-MAD-XS and PET-MAD-S (1.6), which have no spin, tried 14,270 structures, with the added atoms on the surface, in its bonds and beneath it. From the lowest, 200 more were tried on another learned potential. The lowest structures on like materials, at a lower coverage (repeated at other sites), at a neighbouring coverage (after a further search) and with other added elements were also tried here, first on a learned potential. The structure shown was missed by this coverage's own search, and found by a further search from a neighbouring coverage's lowest. The surface's own atoms could move, but none was added or lost. A structure didn't count if a molecule had come off, if two like added atoms had bonded, if one lay among the held atoms, or if it stood over 6 Å above the starting top. DFT calculated 30 of them and relaxed 16, with PET-MAD-S choosing the optimiser's steps. The lowest in this cell needn't be the real surface's form, nor one that it can reach.", "known_errors": "This kind's check against measurements passed for structures, and missed for energies and levels. In r²SCAN+rVV10, 25 bond lengths of adatoms on metals, Si and Ge were off by a mean 1.3% (0.03 Å), and the commonest site was right in all 30 layers, though for I on Ni(100) the lowest structure was a rebuilt one, and not the measured overlayer. It overbound H, O, Cl and I on metals by a mean 12% of the bond to the free atom (0.41 eV in 14 cases, against a mark of 8%), and by 28% in the four with a halogen. On those 14, rev-vdW-DF2 erred by 12% and RPBE by 5%. They take the lowest calculated coverage, which can be below the measured one. In r²SCAN+rVV10, eight changes of a work function, ionisation energy or electron affinity were off by a mean 38% (0.51 eV, against a mark of 25%), and 11 of 12 measured signs were right. The largest error was 87% (2.6 eV), for O on diamond, where the search found a rebuilt layer that the real surface needn't have. No binding energy was checked on a semiconductor. Against nine measured enthalpies of reactions among main-group gases, the bare electronic energies were off by a mean 2% (0.16 eV) in r²SCAN+rVV10, 8% in RPBE, 5% in rev-vdW-DF2 and 2% in HSE06. Against four of tungsten's fluorides, which also lack spin–orbit coupling, r²SCAN+rVV10 overbound by a mean 7% (0.9 eV). Removal energies haven't been checked against measurements, and aren't etch rates. They can jump by several eV between coverages, with how well the hole heals. Of about 1,600 whose remaining atoms another calculation also reached, a fifth were over 10% lower with the rest in its lowest known form. RPBE's removal energies can be far below the others'. In one test each on Si, TiN and HfO₂, relaxing the slabs in RPBE at its own volume raised them by 1, 5 and 19% (up to 0.65 eV), which closed under a fifth of that difference. A second search, twice as hard and from another seed, ended over 0.05 eV a cell above or below the first in 3 of 78 plain overlayers, and in 33 of 76 rebuilt layers. Those 33 differed by a median 3% of the mean reaction energy (0.04 eV), and four by over 10%. On the same structures and one k-point, VASP differed from our DFT code by a mean 0.7% in both 173 reaction energies (0.01 eV) and 100 removal energies (0.03 eV). Lower structures can still have been missed. A rebuilt layer's shift of levels depends on the structure that its search ended in, which all the methods share. In 76 such layers a second search moved it by a mean 22% (0.24 eV) in r²SCAN+rVV10, and by up to 2 eV, with a change of sign. It moved 78 plain overlayers' shifts by a mean 4%, and seven of those by 0.05 to 0.5 eV.", "lowest_structure_in_r²SCAN+rVV10": "Back bonds broken in the cell: 14. Added atoms that lie beneath a neighbour: 2. Atoms other than H, N, O, S and halogens that lie over 1.2 Å from the starting places that they best match: 4 In (up to 6.1 Å; 2 lifted by over 1.5 Å, and at most 4.5) and 4 P (up to 6.9 Å; 1 lifted by over 1.5 Å, and at most 2.7). With so many moved, another matching of the atoms could give far fewer broken and new bonds. New bonds among the surface's own atoms: 6 P–P and 3 In–P.", "reaction_energies_eV (negative is downhill)": [{"reaction": "1/2 Br₂(g) → Br(surface)", "mean_from_the_starting_surface": {"r²SCAN+rVV10": -1.62, "RPBE": -1.16, "rev-vdW-DF2": -1.45, "HSE06": -1.38}, "methods_on_its_sign": "they agree", "mean_from_8_to_12_in_the_cell": {"r²SCAN+rVV10": -1.22, "RPBE": -0.88, "rev-vdW-DF2": -1.08, "HSE06": -1.03}}, {"reaction": "Br(g) → Br(surface)", "mean_from_the_starting_surface": {"r²SCAN+rVV10": -2.78, "RPBE": -2.28, "rev-vdW-DF2": -2.69, "HSE06": -2.51}, "methods_on_its_sign": "they agree"}, {"reaction": "HBr(g) → Br(surface) + 1/2 H₂(g)", "mean_from_the_starting_surface": {"r²SCAN+rVV10": -1.09, "RPBE": -0.68, "rev-vdW-DF2": -1.01, "HSE06": -0.83}, "methods_on_its_sign": "they agree"}], "taking_off_an_atom": {"about": "The energy to take one atom of the surface into the gas, alone or with ligands from within 5 Å. PET-MAD-S ranked up to 12 unlike atoms that have enough within that reach, mostly with only their own and the nearest others, and DFT relaxed what the easiest of those left behind. That had no further search, so each value is an upper bound on its reaction's energy in this cell. A lone atom was taken from a modified site. Bonds and moves are net changes, since a like atom can drop into the hole. Only these products were tried.", "from_this_surface": [{"leaves_as": "InBr₂(g)", "its_unpaired_electrons_in_r²SCAN+rVV10": 1, "energy_eV": {"r²SCAN+rVV10": 2.87, "RPBE": 1.5, "rev-vdW-DF2": 2.33, "HSE06": 2.34}, "methods_on_the_sign": "they agree", "bonds_cut": {"In–P": 1, "In–Br": 1}, "net_bonds_gained_by_the_rest": {"P–P": 1}, "its_ligands": "It had 2 of its 2 ligands already. For this product no atom was tried with its neighbours' ligands, which could cost less.", "atoms_tried": 1, "largest_move_of_the_rest_Å": 1.38}, {"leaves_as": "InBr₃(g)", "its_unpaired_electrons_in_r²SCAN+rVV10": 0, "energy_eV": {"r²SCAN+rVV10": 1.87, "RPBE": 0.71, "rev-vdW-DF2": 1.65, "HSE06": 1.24}, "methods_on_the_sign": "they agree", "bonds_cut": {"In–P": 1, "In–Br": 1}, "net_bonds_gained_by_the_rest": {"In–P": 1}, "its_ligands": "It had 3 of its 3 ligands already.", "atoms_tried": 5, "largest_move_of_the_rest_Å": 0.99, "with_the_rest_in_its_lowest_known_form": {"about": "Another calculation reached a lower structure of the remaining atoms, by taking InBr₃ off the surface with added Br (12 in the cell), in another structure of that surface. Getting there from this one may take several hops, which weren't calculated.", "energy_eV": {"r²SCAN+rVV10": 1.21, "RPBE": 0.53, "rev-vdW-DF2": 1.1, "HSE06": 0.73}}}, {"leaves_as": "PBr₃(g)", "its_unpaired_electrons_in_r²SCAN+rVV10": 0, "energy_eV": {"r²SCAN+rVV10": 2.87, "RPBE": 1.4, "rev-vdW-DF2": 1.95, "HSE06": 2.31}, "methods_on_the_sign": "they agree", "bonds_cut": {"In–P": 2, "P–P": 1, "In–Br": 4}, "net_bonds_gained_by_the_rest": {"In–Br": 1, "In–P": 1}, "its_ligands": "It had none of its 3 ligands, and took 3 from other atoms.", "atoms_tried": 2, "largest_move_of_the_rest_Å": 3.14}], "from_the_starting_surface": [{"leaves_as": "In(g)", "its_unpaired_electrons_in_r²SCAN+rVV10": 1, "energy_eV": {"r²SCAN+rVV10": 5.54, "RPBE": 4.17, "rev-vdW-DF2": 4.62, "HSE06": 5.3}, "methods_on_the_sign": "they agree", "bonds_cut": {"In–P": 3}, "net_bonds_gained_by_the_rest": {"P–P": 2, "In–P": -2}, "atoms_tried": 2, "largest_move_of_the_rest_Å": 1.55, "with_the_rest_in_its_lowest_known_form": {"about": "Another calculation reached a lower structure of the remaining atoms, by taking InO off the surface with added O (1 in the cell). Getting there from this one may take several hops, which weren't calculated.", "energy_eV": {"r²SCAN+rVV10": 5.02, "RPBE": 3.9, "rev-vdW-DF2": 4.41, "HSE06": 4.75}}}]}, "the_modified_layer": {"about": "All in r²SCAN+rVV10, as means over each group. For the surface's own atoms, two numbers are the values before and after the modification. Bonds are judged by distance. A back bond joins two of the starting surface's atoms, other than H and terminal groups, and counts as broken once it's 25% longer or another atom has gone into it. ICOHP (more negative for a stronger covalent bond, and not a bond energy) and the bond order ICOBI come from our DFT code's own, still provisional projection, and compare only between bonds of the same elements. Bader's charges are left out where their basins are in doubt. Löwdin's depend on the projection, and show only trends.", "added_atoms": [{"atoms": "6 Br, bonded to 1 In", "height_over_those_Å": 1.73, "Bader_charge_e": -0.5, "Löwdin_charge_e": -0.21, "Br–In": {"length_Å": 2.486, "range_Å": [2.45, 2.58], "ICOHP_eV": -5.42, "ICOBI": 0.9}}, {"atoms": "4 Br, bonded to 2 In", "height_over_those_Å": 1.21, "Bader_charge_e": -0.53, "Löwdin_charge_e": -0.14, "Br–In": {"length_Å": 2.693, "range_Å": [2.61, 2.82], "ICOHP_eV": -3.48, "ICOBI": 0.56}}, {"atoms": "1 Br, bonded to 2 In, with at least one of those over 0.6 Å above it", "height_over_those_Å": 0.55, "Bader_charge_e": -0.51, "Löwdin_charge_e": -0.13, "Br–In": {"length_Å": 2.684, "range_Å": [2.62, 2.75], "ICOHP_eV": -3.47, "ICOBI": 0.56}}, {"atoms": "1 Br, bonded to 1 In, with at least one of those over 0.6 Å above it", "height_over_those_Å": -1.12, "Bader_charge_e": -0.53, "Löwdin_charge_e": -0.28, "Br–In": {"length_Å": 2.492, "ICOHP_eV": -5.2, "ICOBI": 0.85}}], "lowest_and_highest_added_atom_over_the_starting_top_Å": [-0.48, 5.58], "mean_distance_to_the_nearest_like_added_atom_Å": {"Br": 3.81}, "the_surface's_atoms": [{"atoms": "5 In, bonded to 1 Br of the added atoms", "rise_Å": -0.08, "Bader_charge_e": [0.92, 1.04], "change_of_Löwdin_charge_e": 0.08, "back_bonds_an_atom": {"before": 3.8, "kept": 3.0, "broken": 0.8}, "kept_back_bonds": {"to": "P", "length_Å": [2.553, 2.545], "ICOHP_eV": [-4.46, -4.51], "ICOBI": [0.782, 0.797]}}, {"atoms": "3 In, bonded to 2 Br of the added atoms", "rise_Å": 0.64, "Bader_charge_e": [0.87, 1.22], "change_of_Löwdin_charge_e": 0.06, "back_bonds_an_atom": {"before": 3.0, "kept": 1.7, "broken": 1.3, "new": {"P": 0.3}}, "kept_back_bonds": {"to": "P", "length_Å": [2.515, 2.579], "ICOHP_eV": [-4.76, -4.12], "ICOBI": [0.866, 0.708]}}, {"atoms": "2 lifted In, bonded to 3 Br of the added atoms", "rise_Å": 4.23, "Bader_charge_e": [0.87, 1.29], "change_of_Löwdin_charge_e": 0.14, "back_bonds_an_atom": {"before": 3.0, "kept": 0.0, "broken": 3.0, "new": {"P": 1.0}}}], "broken_back_bonds_in_the_cell": 14}, "levels_eV": {"about": "The edges are the highest filled and lowest empty levels on the mesh, from the vacuum over the top face. The whole slab's are often states of its untreated back, so the upper half's take only levels with a third or more of their weight above about the starting slab's middle, and can jump by 1 eV or more as a level crosses that share. They are a thin slab's, which may be surface states, and aren't the bulk's ionisation energy or electron affinity.", "edges": {"r²SCAN+rVV10": {"before": {"whole_slab": [-5.41, -4.01], "upper_half": [-5.41, -4.01]}, "after": {"whole_slab": [-7.18, -5.64], "upper_half": [-7.18, -5.64]}}, "HSE06": {"before": {"whole_slab": [-5.6, -3.83], "upper_half": [-5.6, -3.83]}, "after": {"whole_slab": [-7.5, -5.56], "upper_half": [-7.5, -5.56]}}}, "rise_of_the_vacuum_level_over_the_held_atoms'_potential": {"r²SCAN+rVV10": 1.74, "RPBE": 1.7, "rev-vdW-DF2": 1.64, "HSE06": 1.84}}, "other_structures": {"others_that_r²SCAN+rVV10_relaxed_to_within_0.01_to_0.2_eV_a_cell": 2, "some_with_other_sites_or_bonds (which needn't be the next lowest)": [{"r²SCAN+rVV10_energy_above_this_one_eV_a_cell": 0.08, "added_atoms": "7 Br bonded to 1 In; 2 Br bonded to 2 In; 2 Br bonded to 2 In, with at least one of those over 0.6 Å above it; 1 Br bonded to 1 P. Broken bonds of the surface's own: 8. New ones: 5."}, {"r²SCAN+rVV10_energy_above_this_one_eV_a_cell": 0.44, "added_atoms": "6 Br bonded to 1 In; 6 Br bonded to 2 In. Broken bonds of the surface's own: 6. New ones: 6."}, {"r²SCAN+rVV10_energy_above_this_one_eV_a_cell": 0.61, "added_atoms": "6 Br bonded to 1 In; 4 Br bonded to 2 In; 1 Br bonded to 1 P; 1 Br bonded to 2 In, with at least one of those over 0.6 Å above it. Broken bonds of the surface's own: 12. New ones: 7."}]}, "structure": {"about": "Relaxed in r²SCAN+rVV10, in Cartesian Å, and without its 36 deepest atoms.", "cell": [[12.486, 0.0, 0.0], [0.0, 11.772, 0.0], [0.0, 0.0, 28.0]], "added": ["Br 7.90 3.49 16.36", "Br 11.15 1.04 16.13", "Br 2.62 1.57 14.67", "Br 8.16 0.43 13.46", "Br 4.25 5.97 13.13", "Br 12.48 11.04 12.82", "Br 7.60 4.77 12.81", "Br 4.40 10.35 12.58", "Br 6.15 1.69 10.63", "Br 10.35 7.43 10.61", "Br 2.04 7.50 10.53", "Br 6.36 7.17 10.29"], "others": ["In 9.22 2.39 14.59", "In 0.22 1.67 14.13", "P 11.20 3.61 13.52", "P 1.75 3.41 11.62", "P 10.83 3.49 11.39", "In 3.52 5.20 10.91", "In 8.89 5.20 10.73", "In 4.03 0.04 10.65", "P 0.14 4.57 10.65", "P 10.15 1.59 10.53", "In 12.31 0.31 10.42", "P 2.03 1.61 10.35", "P 8.32 10.56 8.79", "P 12.44 10.30 8.58", "P 4.21 10.36 8.54", "P 4.14 4.47 8.51", "P 0.01 4.16 8.46", "In 6.40 8.97 8.44", "P 8.38 4.36 8.40", "In 10.22 8.99 8.37", "In 2.11 8.95 8.36", "In 6.22 3.04 8.35", "In 10.34 2.72 8.28", "In 2.19 2.87 8.17"]}, "beyond_DFT": {"method": "The RPA is exact exchange and the random-phase approximation's correlation on PBEsol's orbitals, in our DFT code, as single points without spin on the r²SCAN+rVV10 structures, and rSE adds renormalised single excitations. The slabs have one shifted k-point, or 2×2 where that needed a large correction, and 10 Å or more of vacuum, and the response a cutoff of 200 eV, with our DFT code's own corrections for the mesh and that cutoff. A 2×2 mesh moved three such energies by at most 2%, and six with large corrections by 1 to 22% (about 0.02 eV at most). 400 eV moved three on Si(100) by about 1%. These values haven't been checked against measurements.", "k_mesh": "1×1", "reaction": "1/2 Br₂(g) → Br(surface)", "mean_from_the_starting_surface_eV": {"RPA": -1.44, "RPA+rSE": -1.55}}, "run_times": ["r²SCAN+rVV10 relaxation of the starting surface in our DFT code, with other functionals' single points (60 atoms): 1,436 s on 16 vCPUs (AMD EPYC 9755).", "r²SCAN+rVV10 relaxations of a gas in our DFT code, with other functionals' single points, 8 runs (1 to 4 atoms): 29 to 1,096 s each on 8 vCPUs (AMD EPYC).", "relaxations with the treatment undone, on the learned potential PET-MAD-S (1.6): 24 s on 16 vCPUs (AMD EPYC 9755).", "r²SCAN+rVV10 relaxations of the surfaces that products leave behind, in our DFT code, with other functionals' single points (59 atoms): 3,367 s on 16 vCPUs (AMD EPYC).", "HSE06 single points in our DFT code, from r²SCAN+rVV10's states (59 atoms): 3,872 s on 32 vCPUs (AMD EPYC 9755).", "basin hopping on the learned potentials PET-MAD-XS and PET-MAD-S (1.6), 6 runs (72 atoms): 1,054 to 1,728 s each on 16 vCPUs (AMD EPYC, Intel Xeon).", "random changes to structures, with no calculation: 5 s on 4 vCPUs (Intel Xeon).", "relaxations with a learned potential, and not DFT, 7 runs (72 atoms): 1 to 31 s each on one shared H100.", "r²SCAN+rVV10 relaxations of a coverage's candidates in our DFT code, with other functionals' single points, 5 runs (72 atoms): 733 to 2,936 s each on 16 vCPUs (AMD EPYC, AMD EPYC 9755, Intel Xeon).", "r²SCAN+rVV10 relaxations of the surfaces that products leave behind, in our DFT code, with other functionals' single points (69 atoms): 8,145 s on 32 vCPUs (AMD EPYC 9755).", "HSE06 single points in our DFT code, from r²SCAN+rVV10's states (72 atoms): 142 s on one H100.", "the RPA on PBEsol's orbitals, in our DFT code, 3 runs (2 to 72 atoms): 18 to 89 s each on one H100."]}